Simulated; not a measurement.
{"material": "Tl(0001) on SrHfO₃(001) (orthorhombic perovskite structure)", "family": "metal films on oxides and halides", "design": {"metal": "Tl(0001)", "substrate": "SrHfO3(001)"}, "interface": "Tl(0001) on SrHfO₃(001) (orthorhombic perovskite structure)", "metal_structure": "hcp", "model": "A clean film on a clean face, at 0 K. It is strained to a common cell with at least six of its atoms to a layer, and never to a smaller one or a multiple of that, even where the two lattices match, so it usually meets the face at many different sites. The work of adhesion is the work to part them, or twice the metal's surface energy if that is less. The contact angle follows from it by the Young–Dupré equation.", "method": "r²SCAN+rVV10 with PAW at 450 eV, in the DFT code. The learned potential PET-MAD searched for the face's reconstruction and the film's placing, and DFT relaxed the lowest that it found, with the ceramic's lower half held and the film's outer layers rigid. There is no dipole correction. Each material's crystal and surface energy, and an insulator's band edges, were calculated once beforehand, and aren't among this design's timed runs.", "check_against_measurements": {"summary": "The work of adhesion was compared with published wetting, mostly read at second hand (Harding 1970, Ogino 1973, Li 1992, Gladkikh 2015, and others). Nearly all is of liquid drops, whose works were divided by 0.78, the median ratio of the liquids' measured tensions to the calculated surface energies. On 46 pairs, changes were 0.73 J/m² off, against 0.84 for predicting none, but changes of substrate alone were no better than predicting none, and Fe, Co and Ni on silica came out about 1 J/m² too low. So the least change is supported only for a change of metal. A single contact angle, fitted to all pairs, does better, at 0.60. Pairs that reacted in the laboratory were left out, though some are allowed here, such as Ti on MgO. The angle was not scored, and the height and the barrier are unchecked. Three pairs that were found later, on Y₂O₃ and BaTiO₃, were missed by 0.4 to 0.6 J/m², and leave those figures nearly as they are. Only 16 of the listed crystals were compared, so the rest are unchecked, as are films of Sb, Bi and compounds.", "properties": {"work of adhesion": {"bar": "missed, with an error in a change of 0.73 J/m² where at most 0.45 was allowed, and 73% of signs right where 80% were needed", "least_change_taken_as_resolved": "0.8 J/m²"}}, "failed": {"a work of adhesion's change between two substrates": "an error in a change of 0.68 J/m², against a bar of 0.45 and 0.60 for predicting no change"}}, "known_limit": "The work to part is the strained film's, while the metal's surface energy is the unstrained one. The contact angle, the cap on the work of adhesion and any interface energy therefore mix the two, and may be biased where the strain changes the film's area by over 5%, as it does in this cell. The size of that bias wasn't calculated.", "work_of_adhesion_J_per_m2": 0.62, "work_to_part_J_per_m2": 0.62, "work_to_part_before_sides_relax_J_per_m2": 0.71, "work_to_part_by_PET_MAD_J_per_m2": 0.4, "given_back_as_sides_relax_J_per_m2": {"film": 0.04, "ceramic": 0.06}, "contact_angle_degrees": 71, "metal_surface_energy_J_per_m2": 0.47, "ceramic_surface_energy_mean_of_both_faces_J_per_m2": 1.63, "first_layer_above_highest_ceramic_atom_angstrom": 2.37, "first_layer_to_nearest_ceramic_atom": {"Tl–O": {"least_angstrom": 2.48, "mean_angstrom": 3.1, "film_atoms": 10, "film_atoms_near_the_least": 3, "near_means_within_angstrom": 0.35}, "Tl–Sr": {"least_angstrom": 3.67, "mean_angstrom": 3.76, "film_atoms": 10, "film_atoms_near_the_least": 10, "near_means_within_angstrom": 0.35}, "Tl–Hf": {"least_angstrom": 3.38, "mean_angstrom": 3.91, "film_atoms": 10, "film_atoms_near_the_least": 2, "near_means_within_angstrom": 0.35}}, "in_the_top_angstrom_of_a_cell_of_the_bare_face": "4 O, 2 Sr and 2 Hf", "area_angstrom2": 94.1, "film_principal_strains": [-0.0434, -0.0669], "angle_as_laid_between_film_shortest_in_plane_bond_and_face_shortest_repeat_degrees": 29.4, "k_mesh": [5, 2, 1], "electron_barrier_with_HSE06_edges_eV": 2.16, "ceramic_HSE06_gap_on_its_mesh_eV": 5.88, "barrier_range_over_the_middle_atoms_eV": 0.32, "barrier_definition": "The bulk's HSE06 conduction edge, lined up on the electrostatic potential at the slab's middle atoms, less the slab's r²SCAN+rVV10 Fermi level. The range is the span of those atoms' line-ups. That span is between single sites of a thin, relaxed slab, and isn't the mean's error. In 173 test designs the innermost atoms alone moved the mean by at most about 0.25 eV.", "bulk_HSE06_and_r2SCAN_edges_seconds_on_16_CPUs": 79, "crystals": ["SrHfO₃ is indexed in Pnma, with a = 5.781 Å, b = 8.139 Å, c = 5.754 Å, as DFT relaxed it. It started from the Materials Project's entry mp-3378, which PET-MAD relaxed first."], "structure_relaxed_by_PET_MAD": {"cell_angstrom": [[5.781, 0.0, 0.0], [0.0, 16.279, 0.0], [0.0, 0.0, 32.916]], "elements": ["O", "O", "O", "O", "O", "O", "Sr", "Sr", "Hf", "Hf", "Hf", "Hf", "Sr", "Sr", "O", "O", "O", "O", "O", "O", "O", "O", "O", "O", "O", "O", "Sr", "Sr", "Hf", "Hf", "Hf", "Hf", "Sr", "Sr", "O", "O", "O", "O", "O", "O", "O", "O", "O", "O", "O", "O", "Sr", "Sr", "Hf", "Hf", "Hf", "Hf", "Sr", "Sr", "O", "O", "O", "O", "O", "O", "O", "O", "O", "O", "O", "O", "Sr", "Sr", "Hf", "Hf", "Hf", "Hf", "Sr", "Sr", "O", "O", "O", "O", "O", "O", "Tl", "Tl", "Tl", "Tl", "Tl", "Tl", "Tl", "Tl", "Tl", "Tl", "Tl", "Tl", "Tl", "Tl", "Tl", "Tl", "Tl", "Tl", "Tl", "Tl", "Tl", "Tl", "Tl", "Tl", "Tl", "Tl", "Tl", "Tl", "Tl", "Tl", "Tl", "Tl", "Tl", "Tl", "Tl", "Tl", "Tl", "Tl", "Tl", "Tl"], "positions_angstrom": [[3.882, 8.093, 5.5], [3.882, 16.233, 5.5], [3.882, 4.115, 5.5], [3.882, 12.255, 5.5], [0.201, 2.034, 6.038], [0.201, 10.174, 6.038], [2.731, 6.104, 6.349], [2.731, 14.244, 6.349], [5.54, 0.048, 6.476], [5.54, 8.187, 6.476], [5.539, 4.021, 6.476], [5.539, 12.161, 6.476], [2.749, 2.035, 6.189], [2.749, 10.174, 6.189], [0.145, 6.104, 6.472], [0.145, 14.243, 6.472], [1.655, 3.899, 7.608], [1.655, 12.039, 7.608], [1.655, 0.17, 7.608], [1.655, 8.309, 7.608], [4.643, 0.25, 8.194], [4.643, 8.389, 8.194], [4.643, 3.819, 8.194], [4.643, 11.958, 8.194], [3.046, 6.104, 8.876], [3.046, 14.244, 8.876], [0.161, 2.034, 9.342], [0.161, 10.174, 9.342], [2.835, 16.262, 9.261], [2.835, 8.123, 9.261], [2.835, 4.086, 9.261], [2.835, 12.225, 9.261], [5.63, 6.104, 9.324], [5.63, 14.243, 9.324], [2.79, 2.035, 9.632], [2.79, 10.174, 9.632], [1.257, 4.371, 10.546], [1.257, 12.51, 10.546], [1.257, 7.838, 10.546], [1.257, 15.977, 10.546], [4.138, 7.869, 10.978], [4.137, 16.013, 10.982], [4.137, 4.335, 10.979], [4.138, 12.472, 10.982], [5.708, 2.037, 11.876], [5.707, 10.171, 11.874], [2.73, 6.105, 12.121], [2.745, 14.242, 12.156], [5.746, 16.258, 12.226], [5.743, 8.126, 12.212], [5.742, 4.082, 12.212], [5.746, 12.228, 12.228], [3.037, 2.015, 12.102], [3.039, 10.196, 12.105], [0.168, 6.103, 12.585], [0.164, 14.243, 12.602], [1.792, 3.836, 13.284], [1.78, 11.969, 13.31], [1.781, 0.235, 13.309], [1.793, 8.365, 13.282], [4.625, 0.161, 13.932], [4.636, 8.288, 13.935], [4.637, 3.92, 13.936], [4.623, 12.042, 13.931], [3.069, 6.103, 14.931], [3.03, 14.243, 14.905], [5.686, 2.029, 15.291], [5.684, 10.182, 15.302], [2.734, 0.038, 15.01], [2.744, 8.18, 14.967], [2.743, 4.026, 14.967], [2.729, 12.168, 15.012], [5.66, 6.103, 15.118], [5.668, 14.243, 15.172], [3.116, 2.047, 15.383], [3.111, 10.158, 15.381], [1.099, 4.141, 16.053], [1.095, 12.24, 16.083], [1.099, 8.063, 16.054], [1.098, 16.252, 16.084], [10.022, 6.064, 18.749], [7.141, 4.383, 18.491], [10.044, 9.346, 18.88], [7.135, 7.741, 18.483], [10.042, 12.583, 18.351], [7.167, 11.046, 18.631], [10.043, 15.807, 18.387], [7.115, 14.194, 18.942], [10.055, 19.056, 18.885], [7.171, 17.345, 18.589], [6.338, 6.03, 21.693], [9.235, 4.406, 21.73], [6.352, 9.279, 21.747], [9.228, 7.657, 21.72], [6.306, 12.525, 21.755], [9.22, 10.958, 21.661], [6.312, 15.822, 21.76], [9.266, 14.167, 21.488], [6.363, 19.061, 21.755], [9.228, 17.381, 21.645], [8.427, 6.032, 24.658], [5.536, 4.404, 24.658], [8.427, 9.288, 24.658], [5.536, 7.66, 24.658], [8.427, 12.544, 24.658], [5.536, 10.916, 24.658], [8.427, 15.799, 24.658], [5.536, 14.171, 24.658], [8.427, 19.055, 24.658], [5.536, 17.427, 24.658], [4.573, 6.032, 27.416], [7.464, 4.404, 27.416], [4.573, 9.288, 27.416], [7.464, 7.66, 27.416], [4.573, 12.544, 27.416], [7.464, 10.916, 27.416], [4.573, 15.799, 27.416], [7.464, 14.171, 27.416], [4.573, 19.055, 27.416], [7.464, 17.427, 27.416]]}, "structure_relaxed_by_DFT": {"cell_angstrom": [[5.781, 0.0, 0.0], [0.0, 16.279, 0.0], [0.0, 0.0, 32.916]], "elements": ["O", "O", "O", "O", "O", "O", "Sr", "Sr", "Hf", "Hf", "Hf", "Hf", "Sr", "Sr", "O", "O", "O", "O", "O", "O", "O", "O", "O", "O", "O", "O", "Sr", "Sr", "Hf", "Hf", "Hf", "Hf", "Sr", "Sr", "O", "O", "O", "O", "O", "O", "O", "O", "O", "O", "O", "O", "Sr", "Sr", "Hf", "Hf", "Hf", "Hf", "Sr", "Sr", "O", "O", "O", "O", "O", "O", "O", "O", "O", "O", "O", "O", "Sr", "Sr", "Hf", "Hf", "Hf", "Hf", "Sr", "Sr", "O", "O", "O", "O", "O", "O", "Tl", "Tl", "Tl", "Tl", "Tl", "Tl", "Tl", "Tl", "Tl", "Tl", "Tl", "Tl", "Tl", "Tl", "Tl", "Tl", "Tl", "Tl", "Tl", "Tl", "Tl", "Tl", "Tl", "Tl", "Tl", "Tl", "Tl", "Tl", "Tl", "Tl", "Tl", "Tl", "Tl", "Tl", "Tl", "Tl", "Tl", "Tl", "Tl", "Tl"], "positions_angstrom": [[3.882, 8.093, 5.5], [3.882, 16.233, 5.5], [3.882, 4.115, 5.5], [3.882, 12.255, 5.5], [0.201, 2.034, 6.038], [0.201, 10.174, 6.038], [2.731, 6.104, 6.349], [2.731, 14.244, 6.349], [5.54, 0.048, 6.476], [5.54, 8.187, 6.476], [5.539, 4.021, 6.476], [5.539, 12.161, 6.476], [2.749, 2.035, 6.189], [2.749, 10.174, 6.189], [0.145, 6.104, 6.472], [0.145, 14.243, 6.472], [1.655, 3.899, 7.608], [1.655, 12.039, 7.608], [1.655, 0.17, 7.608], [1.655, 8.309, 7.608], [4.643, 0.25, 8.194], [4.643, 8.389, 8.194], [4.643, 3.819, 8.194], [4.643, 11.958, 8.194], [3.046, 6.104, 8.876], [3.046, 14.244, 8.876], [0.161, 2.034, 9.342], [0.161, 10.174, 9.342], [2.835, 16.262, 9.261], [2.835, 8.123, 9.261], [2.835, 4.086, 9.261], [2.835, 12.225, 9.261], [5.63, 6.104, 9.324], [5.63, 14.243, 9.324], [2.79, 2.035, 9.632], [2.79, 10.174, 9.632], [1.257, 4.371, 10.546], [1.257, 12.51, 10.546], [1.257, 7.838, 10.546], [1.257, 15.977, 10.546], [4.135, 7.861, 10.944], [4.134, 16.007, 10.945], [4.135, 4.348, 10.943], [4.134, 12.481, 10.944], [5.694, 2.037, 11.838], [5.695, 10.172, 11.839], [2.735, 6.105, 12.143], [2.74, 14.243, 12.166], [5.74, 16.263, 12.212], [5.736, 8.127, 12.201], [5.736, 4.082, 12.2], [5.739, 12.225, 12.213], [3.047, 2.015, 12.135], [3.046, 10.194, 12.138], [0.142, 6.104, 12.562], [0.137, 14.244, 12.571], [1.762, 3.834, 13.279], [1.745, 11.965, 13.297], [1.744, 0.25, 13.3], [1.764, 8.371, 13.278], [4.581, 0.17, 13.882], [4.598, 8.3, 13.892], [4.596, 3.908, 13.89], [4.582, 12.041, 13.883], [3.028, 6.103, 14.853], [2.968, 14.246, 14.812], [5.664, 2.025, 15.261], [5.663, 10.186, 15.267], [2.705, 0.032, 15.006], [2.714, 8.175, 14.967], [2.715, 4.034, 14.966], [2.702, 12.18, 15.007], [5.624, 6.105, 15.087], [5.637, 14.244, 15.116], [3.069, 2.047, 15.329], [3.061, 10.164, 15.318], [1.055, 4.145, 16.012], [1.058, 12.254, 16.054], [1.056, 8.061, 16.013], [1.059, 16.241, 16.055], [9.736, 6.054, 18.386], [6.869, 4.398, 18.476], [9.792, 9.335, 18.431], [6.877, 7.725, 18.476], [9.906, 12.567, 18.054], [6.987, 11.048, 18.609], [9.882, 15.822, 18.058], [6.937, 14.196, 18.754], [9.778, 19.05, 18.465], [6.968, 17.343, 18.571], [6.48, 6.036, 21.541], [9.377, 4.38, 21.416], [6.504, 9.297, 21.559], [9.378, 7.683, 21.39], [6.606, 12.554, 21.696], [9.463, 10.998, 21.295], [6.602, 15.797, 21.693], [9.572, 14.165, 20.989], [6.506, 19.048, 21.558], [9.459, 17.33, 21.289], [8.344, 6.035, 24.434], [5.454, 4.407, 24.434], [8.344, 9.29, 24.434], [5.454, 7.663, 24.434], [8.344, 12.546, 24.434], [5.454, 10.918, 24.434], [8.344, 15.802, 24.434], [5.454, 14.174, 24.434], [8.344, 19.058, 24.434], [5.454, 17.43, 24.434], [4.49, 6.035, 27.192], [7.381, 4.407, 27.192], [4.49, 9.29, 27.192], [7.381, 7.663, 27.192], [4.49, 12.546, 27.192], [7.381, 10.918, 27.192], [4.49, 15.802, 27.192], [7.381, 14.174, 27.192], [4.49, 19.058, 27.192], [7.381, 17.43, 27.192]]}, "run_times": ["search of a film's placings with PET-MAD (120 atoms): 92 s on 16 vCPUs (AMD EPYC).", "r²SCAN+rVV10 relaxation of a slab, 5 runs (40 to 120 atoms): 55 to 645 s each on 16 vCPUs (AMD EPYC, Intel Xeon).", "r²SCAN+rVV10 levels of a slab (120 atoms): 122 s on 16 vCPUs (AMD EPYC)."]}